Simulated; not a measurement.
{"formula": "Ti3NbC4", "space_group": "Cmmm", "property": "phonon spectrum", "method": {"name": "harmonic phonons by finite displacements in r²SCAN", "program": "The DFT code for the forces and phonopy 4.13 for the dynamical matrices, with our own scripts for the force constants, their interpolation and the sums", "known_error": "In our tests on crystals that r²SCAN makes metals without moments, the entropy at 298 K was typically 2% from the measured one and at worst 13% too low (13 crystals), the highest optical frequency at Γ, without any longitudinal shift, typically 4% and at worst 14% (14), and the zone's boundary wasn't tested. Those tests had phonopy's usual interpolation, and not this one, which hasn't been tested against measurement. It's least sure for the softest sound waves, which it can make too stiff or too soft, and so for the displacements, above all in layers, chains or molecules."}, "notes": ["The force constants are from frozen waves at 8 distinct wavevectors, on a superlattice that is at least 12 Å across. One further wave was calculated apart, and the interpolation doesn't use it.", "The electrons are smeared by 0.15 eV, which weakens any anomaly that comes from the Fermi surface.", "The sums over the modes are given whether or not the crystal survives to each temperature, and leave out anharmonicity, thermal expansion and the electrons' part.", "The k-points can move a metal's low modes far: in our tests a denser mesh raised one by half in one metal, and made a large imaginary one real in another.", "An instability that the Fermi surface causes between the calculated wavevectors could be missed, as could a weak one to a uniform strain.", "The Debye temperature is that of a Debye spectrum with the same mean frequency, and can lie far from the usual one, which rests on the sound waves.", "Wavevectors q are in the reciprocal axes of the conventional cell. After ≡ comes the shortest equivalent one."], "structure": {"cell": {"a": 6.179, "b": 8.729, "c": 3.093}, "sites": [["Ti", "2a", 0, 0, 0], ["Ti", "4f", 0.25, 0.25, 0.5], ["Nb", "2b", 0.5, 0, 0], ["C", "4h", 0.2463, 0, 0.5], ["C", "4i", 0, 0.2484, 0]], "relaxed_in": "r²SCAN", "starting_structure": "a calculated one from the Alexandria database"}, "values": {"has_imaginary_modes": false, "highest_frequency_cm-1": 759, "optical_frequencies_at_gamma_cm-1": [206, 207, 226, 239, 284, 291, 331, 425, 429, 518, 518, 538, 559, 560, 563, 565, 601, 614, 615, 711, 759], "frequencies_at_zone_boundary_cm-1": {"q = (1/2, 1/2, 0)": [130, 132, 177, 177, 204, 242, 268, 270, 283, 297, 349, 360, 520, 520, 523, 537, 552, 585, 587, 596, 599, 601, 656, 656], "q = (1, 0, 0) ≡ (0, 1, 0)": [163, 178, 211, 212, 217, 217, 224, 278, 287, 290, 360, 375, 509, 510, 550, 556, 559, 569, 580, 625, 626, 661, 684, 708], "q = (0, 0, 1/2)": [180, 217, 222, 280, 282, 307, 311, 313, 318, 329, 357, 373, 545, 559, 563, 569, 579, 599, 600, 622, 624, 661, 679, 709], "q = (1, 0, 1/2)": [191, 192, 233, 236, 273, 274, 291, 305, 330, 332, 424, 429, 526, 534, 534, 559, 559, 564, 602, 603, 612, 615, 710, 759], "q = (1/2, 1/2, 1/2)": [199, 205, 252, 259, 264, 268, 290, 293, 339, 351, 358, 360, 527, 538, 544, 555, 591, 601, 603, 604, 630, 636, 660, 674]}, "dispersion_cm-1": {"(ζ, 0, 0)": {"ζ = 0": [0, 0, 0, 206, 207, 226, 239, 284, 291, 331, 425, 429, 518, 519, 538, 559, 560, 563, 565, 601, 614, 615, 711, 759], "ζ = 1/4*": [66, 71, 115, 202, 206, 220, 237, 281, 298, 329, 400, 403, 519, 526, 534, 546, 559, 560, 579, 600, 602, 612, 688, 733], "ζ = 1/2*": [122, 130, 180, 197, 206, 231, 235, 268, 320, 324, 348, 350, 514, 521, 533, 553, 556, 575, 591, 593, 595, 631, 642, 692], "ζ = 3/4*": [154, 177, 183, 206, 207, 223, 245, 294, 294, 307, 328, 363, 509, 524, 532, 552, 564, 568, 582, 612, 623, 634, 679, 688], "ζ = 1": [163, 178, 211, 212, 217, 217, 224, 278, 287, 290, 360, 375, 509, 510, 550, 556, 559, 569, 580, 625, 626, 661, 684, 708]}, "(0, ζ, 0)": {"ζ = 0": [0, 0, 0, 206, 207, 226, 239, 284, 291, 331, 425, 429, 518, 519, 538, 559, 560, 563, 565, 601, 614, 615, 711, 759], "ζ = 1/4*": [47, 47, 86, 204, 212, 229, 236, 280, 289, 331, 414, 419, 514, 514, 544, 555, 558, 561, 562, 606, 614, 617, 701, 747], "ζ = 1/2*": [96, 97, 156, 199, 225, 230, 235, 267, 286, 325, 389, 397, 507, 507, 549, 553, 557, 566, 568, 592, 616, 646, 681, 724], "ζ = 3/4*": [142, 147, 199, 199, 226, 228, 246, 249, 288, 310, 367, 380, 507, 508, 548, 553, 557, 575, 576, 606, 622, 666, 674, 711], "ζ = 1": [163, 178, 211, 212, 217, 217, 224, 278, 287, 290, 360, 375, 509, 510, 550, 556, 559, 569, 580, 625, 626, 661, 684, 708]}, "(0, 0, ζ)": {"ζ = 0": [0, 0, 0, 206, 207, 226, 239, 284, 291, 331, 425, 429, 518, 519, 538, 559, 560, 563, 565, 601, 614, 615, 711, 759], "ζ = 1/8*": [66, 72, 116, 211, 221, 228, 250, 289, 294, 329, 409, 413, 519, 526, 535, 556, 561, 565, 578, 600, 612, 613, 695, 741], "ζ = 1/4*": [126, 130, 210, 230, 232, 260, 275, 286, 323, 324, 377, 379, 514, 532, 553, 562, 576, 579, 594, 607, 610, 630, 659, 706], "ζ = 3/8*": [163, 188, 229, 262, 266, 294, 302, 312, 319, 344, 346, 361, 528, 557, 561, 562, 582, 602, 603, 610, 630, 633, 683, 687], "ζ = 1/2": [180, 217, 222, 280, 282, 307, 311, 313, 318, 329, 357, 373, 545, 559, 563, 569, 579, 599, 600, 622, 624, 661, 679, 709]}}, "density_of_states": {"bin_width_cm-1": 40, "percent_of_modes": [0, 0, 1, 2, 6, 9, 9, 9, 8, 5, 1, 0, 2, 15, 12, 11, 6, 4, 1]}, "mean_frequency_cm-1": 430, "mean_frequency_by_element_cm-1": {"Ti": 291, "Nb": 220, "C": 587}, "debye_temperature_of_the_mean_frequency_K": 825, "widest_gap_cm-1": 75, "branch_groups": [{"branches": 12, "range_cm-1": [0, 429], "kinetic_energy_percent": {"Ti": 73, "Nb": 25}}, {"branches": 12, "range_cm-1": [504, 759], "kinetic_energy_percent": {"C": 98}}], "zero_point_energy_meV_per_atom": 80.0, "vibrational_free_energy_meV_per_atom": {"50 K": 80, "100 K": 79, "200 K": 75, "298 K": 64, "600 K": -3, "1000 K": -146}, "vibrational_entropy_J_per_K_mol_atoms": {"50 K": 0.3, "100 K": 1.9, "200 K": 7.7, "298 K": 13.7, "600 K": 28.0, "1000 K": 39.9}, "isochoric_heat_capacity_J_per_K_mol_atoms": {"50 K": 0.9, "100 K": 4.7, "200 K": 12.5, "298 K": 17.4, "600 K": 22.6, "1000 K": 24.0}, "isochoric_specific_heat_at_298_K_J_per_g_K": 0.489, "mean_on_site_force_constant_N_per_m": {"Ti": 256, "Nb": 298, "C": 248}, "rms_displacement_along_one_axis_at_298_K_Å": {"Ti": 0.052, "Nb": 0.049, "C": 0.057}, "rms_displacement_along_one_axis_at_0_K_Å": {"Ti": 0.036, "Nb": 0.03, "C": 0.05}, "rms_displacement_by_axis_at_298_K_Å": {"Ti": {"a": 0.052, "b": 0.052, "c": 0.053}, "Nb": {"a": 0.05, "b": 0.05, "c": 0.048}, "C": {"a": 0.057, "b": 0.057, "c": 0.057}}}, "ground_state": {"method": "r²SCAN", "program": "dft", "energy_above_hull_meV_per_atom": 1, "magnetic_order": "none"}, "notes_on_the_results": {"notes": ["For the interpolation, each force constant is shared among its pair's periodic images, with weights that fall as the seventh power of their distance, and the shares are then adjusted to meet Born and Huang's conditions of rotational invariance and zero stress. That leaves the modes at the superlattice's own wavevectors as they were calculated.", "Calculated apart, the lowest mode is 73 cm⁻¹ at q = (0, 1/3, 0), where the interpolation gives 63.", "The zone's boundary is listed only where a wave doubles the cell. The softest mode there has 75% of its kinetic energy on Nb and 21% on Ti, and moves the atoms mostly along c. Nb moves furthest.", "The dispersion's lines are in the reciprocal axes of the conventional cell, and run from Γ up to the wave that doubles the primitive cell. A point with * is interpolated, which is least sure for the lowest branches, and can make a real mode imaginary, or an imaginary one real."]}, "run_times": {"this_property": ["r²SCAN single point (8 atoms, 1,024 k-points): 28 s on 4 vCPUs (Intel Xeon).", "r²SCAN single point, 59 runs: from 10 s (8 atoms, 1,024 k-points) to 4.1 min (48 atoms, 224 k-points) on 16 vCPUs, summing to 53 min.", "phonopy, phonon spectrum and thermal properties from given force constants (8 atoms): 3 s on 4 vCPUs (AMD EPYC).", "phonopy, phonon spectrum and thermal properties from given force constants (8 atoms): 1 s on 1 vCPU (Intel Xeon).", "phonopy, phonon density of states from given force constants (8 atoms): 1 s on 1 vCPU (Intel Xeon).", "phonopy, phonon dispersion from given force constants (8 atoms): 1 s on 1 vCPU (Intel Xeon).", "Together these used 14 vCPU-hours."]}}